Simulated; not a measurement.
{"formula": "Zr2TiPd4P4", "space_group": "Pm", "property": "Bader charges", "method": {"name": "r²SCAN, with Bader's analysis of the density", "program": "our DFT code", "known_error": "In our tests on over 100 crystals, our DFT code's and VASP's mean charges of an element differed by 0.01 e in the median, and by about 0.3 e at most, in perchlorates, where our DFT code's match a calculation with all the electrons."}, "notes": ["Sites are numbered by element in the order of the structure's list, and are given only where an element's atoms differ by 0.05 e or more.", "A Bader charge is not an oxidation state: in a salt it's usually smaller, and in an alloy it also counts how the atoms share the space.", "Our own script averages the atoms' charges, and gives any maximum of the density on a bond between two like atoms of a non-metal or metalloid to those atoms.", "Electrons between the atoms, as in an electride, count as an atom's unless the density has a maximum there."], "values": {"mean_charges_e": {"Zr": 1.73, "Ti": 1.52, "Pd": -0.37, "P": -0.87}, "charges_of_unlike_sites_e": {"Zr1": 1.7, "Zr2": 1.76, "Pd1": -0.32, "Pd2": -0.31, "Pd3": -0.45, "Pd4": -0.41, "P1": -0.66, "P2": -0.85, "P3": -1.08, "P4": -0.91}, "mean_basin_volumes_Å3": {"Zr": 13.1, "Ti": 10.2, "Pd": 17.2, "P": 18.5}}, "structure": {"cell": {"a": 6.389, "b": 3.77, "c": 7.444, "beta": 91}, "sites": [["Zr", "1a", 0, 0, 0], ["Zr", "1b", 0.0741, 0.5, 0.3724], ["Ti", "1a", 0.5011, 0, 0.8594], ["Pd", "1a", 0.3955, 0, 0.2577], ["Pd", "1a", 0.8846, 0, 0.6249], ["Pd", "1b", 0.1833, 0.5, 0.7447], ["Pd", "1b", 0.6795, 0.5, 0.1255], ["P", "1a", 0.31, 0, 0.5701], ["P", "1a", 0.7884, 0, 0.3098], ["P", "1b", 0.2959, 0.5, 0.0564], ["P", "1b", 0.764, 0.5, 0.8082]], "relaxed_in": "r²SCAN", "starting_structure": "a calculated one from the Open Quantum Materials Database"}, "ground_state": {"method": "r²SCAN", "program": "our DFT code", "energy_above_hull_meV_per_atom": 25, "magnetic_order": "none"}, "run_times": {"this_property": ["Our DFT code, r²SCAN single point with Bader charges (11 atoms, 480 k-points): 19 s on 16 vCPUs (AMD EPYC)."]}}